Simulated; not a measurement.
{"formula": "Ag2SnSe2S", "space_group": "Cmc2_1", "property": "Seebeck coefficient against doping and temperature", "of": {"carriers": "electrons"}, "method": {"name": "Boltzmann equation at a constant relaxation time, on r²SCAN's bands with spin–orbit coupling and without rVV10", "program": "The DFT code and BoltzTraP2 26.3.1", "known_error": "In our tests on 18 doped crystals with gaps under 1 eV in r²SCAN, it missed 76 measured coefficients by 24 μV/K in the median, and nine in ten by under 100."}, "notes": ["BoltzTraP2 interpolated the bands from 135 k-points that symmetry leaves distinct, and misses further points near the edges by about 2 meV.", "The undoped values hang on the gap, and the coefficient above all on the assumption that electrons and holes have the same relaxation time. At 300 K they hold only for a perfect crystal, since a real one's defects can outnumber so few carriers.", "Each mass is that of one parabolic band with as many electrons and the same conductivity or Seebeck coefficient. Those are of the electrons alone, and count the undoped crystal's own among them.", "The values without an axis are for grains of all orientations side by side.", "While one sign of carrier conducts, the coefficient depends on how the relaxation time changes with energy, and not on its length. The second set of values has scattering in proportion to the density of states, which in doped crystals missed measurements by more, nearly always falling short, and sometimes had the wrong sign.", "The highest power factor is sought among the dopings of 10¹⁷ to 10²¹ per cm³ that give the coefficient the carriers' own sign, and leave the Fermi level within 0.5 eV of the gap.", "Doping only moves the Fermi level in the static crystal's bands, which is crude at 10²¹ per cm³. Phonon drag and polarons are left out, and whether the crystal can be so doped or so heated isn't calculated.", "The remaining notes are on the crystal's structure and ground state.", "r²SCAN+rVV10 puts Cu's and Ag's filled d levels too high, so such a compound's gap is typically 0.6 to 1.1 eV too narrow, and can close."], "caution": "Some of these results are doubtful; see the notes after them.", "values": {"net_doping_per_cm3": [1e+18, 1e+19, 1e+20, 1e+21], "seebeck_coefficient_microvolt_per_K": {"300 K": [-180, -63, -22, null], "600 K": [-183, -119, -45, null], "900 K": [-131, -136, -68, null]}, "seebeck_coefficient_with_scattering_by_density_of_states_microvolt_per_K": {"300 K": [-122, -18, 6, null], "600 K": [-144, -50, 10, null], "900 K": [-104, -71, 9, null]}, "seebeck_coefficient_by_axis_microvolt_per_K": {"a": {"300 K": [-185, -66, -23, null], "600 K": [-189, -124, -47, null], "900 K": [-150, -146, -71, null]}, "b": {"300 K": [-179, -61, -21, null], "600 K": [-181, -117, -41, null], "900 K": [-125, -131, -62, null]}, "c": {"300 K": [-179, -62, -23, null], "600 K": [-181, -119, -46, null], "900 K": [-125, -134, -71, null]}}, "conductivity_over_relaxation_time_1e18_per_ohm_m_s": {"300 K": [0.3, 2.2, 10, null], "600 K": [0.53, 2.0, 10, null], "900 K": [1.5, 2.2, 9.3, null]}, "conductivity_over_relaxation_time_by_axis_1e18_per_ohm_m_s": {"a": {"300 K": [0.21, 1.6, 8.5, null], "600 K": [0.39, 1.5, 8.2, null], "900 K": [1.1, 1.7, 7.6, null]}, "b": {"300 K": [0.29, 2.0, 9.3, null], "600 K": [0.51, 1.9, 9.0, null], "900 K": [1.4, 2.1, 8.3, null]}, "c": {"300 K": [0.4, 2.8, 14, null], "600 K": [0.7, 2.6, 13, null], "900 K": [2.0, 2.9, 12, null]}}, "undoped_seebeck_coefficient_microvolt_per_K": {"300 K": -350, "600 K": -177, "900 K": -128}, "undoped_seebeck_coefficient_with_scattering_by_density_of_states_microvolt_per_K": {"300 K": -362, "600 K": -164, "900 K": -107}, "undoped_seebeck_coefficient_by_axis_microvolt_per_K": {"a": {"300 K": -317, "600 K": -184, "900 K": -148}, "b": {"300 K": -370, "600 K": -176, "900 K": -121}, "c": {"300 K": -353, "600 K": -174, "900 K": -121}}, "undoped_conductivity_over_relaxation_time_1e18_per_ohm_m_s": {"300 K": 0.017, "600 K": 0.42, "900 K": 1.4}, "undoped_conductivity_over_relaxation_time_by_axis_1e18_per_ohm_m_s": {"a": {"300 K": 0.012, "600 K": 0.31, "900 K": 1.1}, "b": {"300 K": 0.016, "600 K": 0.41, "900 K": 1.4}, "c": {"300 K": 0.022, "600 K": 0.56, "900 K": 1.9}}, "undoped_carriers_of_each_sign_per_cm3": {"300 K": 4.9e+16, "600 K": 1.6e+18, "900 K": 7.3e+18}, "fermi_level_above_the_conduction_band_bottom_eV": {"300 K": [0.03, 0.16, 0.48, null], "600 K": [0.02, 0.14, 0.47, null], "900 K": [0.07, 0.13, 0.44, null]}, "conductivity_mass_in_electron_masses": {"300 K": [0.094, 0.13, 0.27, null], "600 K": [0.12, 0.14, 0.28, null], "900 K": [0.16, 0.17, 0.3, null]}, "seebeck_mass_in_electron_masses": {"300 K": [0.081, 0.099, 0.16, null], "600 K": [0.094, 0.11, 0.16, null], "900 K": [0.11, 0.12, 0.17, null]}, "highest_power_factor_over_relaxation_time_1e10_W_per_m_K2_s": {"300 K": 1.0, "600 K": 2.8, "900 K": 5.0}, "doping_at_that_power_factor_per_cm3": {"300 K": 2e+18, "600 K": 1e+19, "900 K": 3e+19}, "seebeck_coefficient_at_that_power_factor_microvolt_per_K": {"300 K": -135, "600 K": -118, "900 K": -105}, "gap_of_these_bands_eV": 0.25}, "structure": {"cell": {"a": 12.493, "b": 7.324, "c": 6.826}, "sites": [["Ag", "8b", 0.1465, 0.1598, 0], ["Sn", "4a", 0, 0.3315, 0.4779], ["Se", "8b", 0.1699, 0.178, 0.3801], ["S", "4a", 0, 0.3517, 0.8466]], "relaxed_in": "r²SCAN+rVV10", "starting_structure": "a calculated one from the Alexandria database"}, "ground_state": {"method": "r²SCAN+rVV10", "program": "dft", "energy_above_hull_meV_per_atom": 39, "magnetic_order": "none"}, "notes_on_the_results": {"notes": ["The undoped crystal's own electrons and holes change the coefficient by 10 μV/K or more up to 10¹⁸ per cm³ at 600 K and up to 10¹⁹ at 900 K, and the second set's often at heavier doping and lower temperature too. Those values hang on the gap, and on giving electrons and holes the same relaxation time. r²SCAN usually makes a gap too narrow. HSE06 gives these bands a gap of 0.80 eV.", "The bands have a gap of 0.25 eV, against a gap of 0.26 eV without spin–orbit coupling.", "Within 0.3 eV of their bottom, the conduction bands have minima at Γ (one valley).", "A null Seebeck coefficient at one doping is where the Fermi level would lie over 0.5 eV beyond the gap, which wasn't calculated."]}, "run_times": {"this_property": ["r²SCAN single point, 2 runs (12 atoms): 26 s (36 k-points) and 39 s (120 k-points) on 4 vCPUs (Intel Xeon).", "r²SCAN single point with band energies (12 atoms, 72 k-points, bands at 84 k-points): 13 s on 16 vCPUs (AMD EPYC).", "r²SCAN single point with band energies (12 atoms, 72 k-points, bands at 8 k-points): 36 s on 4 vCPUs (Intel Xeon Platinum 8488C).", "r²SCAN+SOC single point with band energies, 4 runs (12 atoms, 72 k-points): from 36 s (bands at 20 k-points) to 1.7 min (bands at 93 k-points) on 16 vCPUs (AMD EPYC), summing to 4.4 min.", "BoltzTraP2, band interpolation and Boltzmann transport (12 atoms, 16 bands, 135 irreducible k-points): 12 s on 4 vCPUs (AMD EPYC).", "BoltzTraP2, band interpolation and search for valleys (12 atoms, 16 bands, 135 irreducible k-points): 7 s on 4 vCPUs (AMD EPYC).", "Together these used 82 vCPU-minutes."]}}